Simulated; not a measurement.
{"formula": "KCu4AsS4", "space_group": "P2_1", "property": "point defect", "of": {"defect": "S vacancy", "site": ["S", "2a", 0.3438, 0.4379, 0.9481]}, "method": {"name": "HSE06 supercell at one k-point, with the atoms held where r²SCAN left them after a search in PBEsol, and corrected for its size", "program": "VASP 6.6.1, with our DFT code for the band gap and the permittivities, and pydefect 0.10.1 for the correction", "known_error": "Seven anion vacancies' levels were 0.5 eV from measured ones on average."}, "notes": ["The remaining notes are on the crystal's structure and ground state.", "r²SCAN puts Cu's and Ag's filled d levels too high, so such a compound's gap is typically 0.6 to 1.1 eV too narrow, and can close."], "caution": "Some of these results are doubtful; see the notes after them.", "values": {"host_band_gap_eV": 2.25, "stable_charges": [1, 0], "further_charges_may_be_stable": true, "transition_levels": [{"charges": "+1/0", "above_valence_band_eV": 0.65, "below_conduction_band_eV": 1.6}]}, "structure": {"cell": {"a": 6.498, "b": 6.388, "c": 9.571, "beta": 102.97}, "sites": [["K", "2a", 0.1749, 0, 0.1363], ["Cu", "2a", 0.1347, 0.4907, 0.3889], ["Cu", "2a", 0.2065, 0.143, 0.5462], ["Cu", "2a", 0.4242, 0.1156, 0.8739], ["Cu", "2a", 0.48, 0.8543, 0.514], ["As", "2a", 0.3014, 0.6392, 0.7474], ["S", "2a", 0.0375, 0.4421, 0.6017], ["S", "2a", 0.1138, 0.9059, 0.8082], ["S", "2a", 0.3438, 0.4379, 0.9481], ["S", "2a", 0.4391, 0.622, 0.341]], "relaxed_in": "r²SCAN", "starting_structure": "a measured one from the Crystallography Open Database"}, "ground_state": {"method": "r²SCAN", "program": "our DFT code", "energy_above_hull_meV_per_atom": 21, "magnetic_order": "none"}, "notes_on_the_results": {"notes": ["Charges from +2 to 0 were calculated, in a supercell of 80 atoms whose images lie 12.1 Å apart. There, at one mean-value k-point, away from Γ, VASP relaxed nine defect structures with PBEsol, and then, with r²SCAN, the best at each charge that the defect held. A relaxation stops, often at its first step in the second functional, once it is predicted to gain under 4 meV more in the first or 8 meV in the second, and that gain is counted. One that runs out of steps may have up to 50 meV left. The size correction (after Kumagai and Oba) uses a static permittivity of 9.0 to 13.6 by axis. Of three sites it is on the one that is lowest at a charge of +2, by 0.46 and 1.49 eV in PBEsol. Its other charges were started only there, and on another site its levels may differ. Of the four sites that S has, only three were calculated.", "VASP then ran HSE06 on two of the defect's structures and on the perfect cell, with the atoms held. Those are the states that were stable in r²SCAN or might become so, and the hybrid hasn't tested any other charge. The valence-band top is the perfect cell's highest level, moved by r²SCAN's step from its k-point to the true top, and the gap of 2.2 eV is HSE06's by our DFT code.", "As the Fermi level rises through the gap, the defect's charge seems to go from +1 to 0. (+1/0) lies 0.65 eV above the valence-band top and 1.60 eV below the conduction-band bottom. No negative state was found to be stable in the gap.", "Counting from the valence-band top, the study from r²SCAN's energies, in the same gap, has (+1/0) at 0.86 eV.", "At a charge of +1, with one unpaired electron and 53% of the atoms' spin on one As and one Cu, its 2 nearest Cu (at first 2.28 to 2.30 Å away) move about 0.7 Å outwards, and its nearest As (at first 2.28 Å away) moves about 0.2 Å outwards. At a charge of 0, its 2 nearest Cu (at first 2.28 to 2.30 Å away) move by 0.5 to 0.7 Å outwards, and its nearest As (at first 2.28 Å away) moves about 0.1 Å inwards.", "No run was made at a negative charge, since the search stops where PBEsol shows no level of the defect's own for more electrons, so such a state isn't ruled out.", "The study in r²SCAN has these doubts, which the hybrid hasn't tested. A separate search, for the crystal's doping limits, found this defect lower, with a formation energy at the valence-band top of 3.15 eV at a charge of −1 and 4.76 eV at −2, though perhaps on another site. So a stable charge or a level may be missing or wrong here."]}, "run_times": {"this_property": ["Our DFT code, r²SCAN single point (20 atoms, 24 k-points): 24 s on 4 vCPUs (AMD EPYC).", "Our DFT code, HSE06 single point with band energies (20 atoms, 48 k-points, bands at 4 k-points): 4.7 min on 32 vCPUs (AMD EPYC).", "Our DFT code, r²SCAN single point with band energies (20 atoms, 48 k-points, bands at 4 k-points): 16 s on 4 vCPUs (AMD EPYC).", "Our DFT code, r²SCAN DFPT Γ-point phonons, permittivity and Born charges with their ground state (20 atoms, 60 k-points, further k-points of its own for the field's response): 3.3 min on 16 vCPUs (AMD EPYC).", "pydefect, finite-size charge corrections, 9 runs: 2 to 3 s each on 4 vCPUs (AMD EPYC), summing to 22 s.", "Its runs, timed or not, include those on the perfect crystal, and the semilocal search for the defect's structures."]}}